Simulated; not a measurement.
{"formula": "CrCo5Ga4", "space_group": "P4/mmm", "property": "orbital make-up of the electronic states", "method": {"name": "r²SCAN, with Löwdin's projections of the states", "program": "our DFT code", "known_error": "In our tests on 61 crystals, our DFT code and VASP agreed within 0.05 eV on a centre and 1 point on a share nine times in ten, but another choice of orbitals often changes a share by 10 to 60% of itself, and typically moves a centre by 0.1 eV, or by 0.3 for an early metal's d and 0.7 for a metal's p."}, "notes": ["Our DFT code projects the states on free atoms' orbitals, made orthogonal by Löwdin's method, and our own script averages over energy, so counts and shares are approximate.", "A shell's centre is the mean energy of the middle 80% of its filled states, over all its element's atoms, and its marks are the means around their 10% and 90% points. Its count includes its share of the bonds, so a formally empty shell has one too.", "Energies are from the Fermi level, and states are counted down to −12 eV, or −17 for Cr 3d, Ga 4s and Ga 4p. A shell may have gaps between its marks, so its centre is a mean and needn't be a level. Weight in a distant band can pull a mark far out, and the centre too.", "Densities of states are of both spins, and are converged to about 5%, except beside narrow peaks and in dips. Those at the Fermi level are averaged over about 0.1 eV, so beside a steep edge they take in its tail.", "The rest of the states lies in shells that aren't named, such as most elements' outer s, or in no orbital, as between the atoms. Most metals' empty p shells aren't projected on, so their neighbours' counts and shares take in part of that weight.", "The remaining notes are on the crystal's structure and ground state.", "r²SCAN puts the magnetic metals Cr, Fe and Co too low in energy beside many of their compounds, so one that has been made can seem unstable, most of all where that element is among its competing phases.", "r²SCAN can give a metal moments that are too large, or that the real one lacks, and can choose the wrong order."], "caution": "The crystal's structure or ground state is in some doubt; see the notes after the results.", "structure": {"cell": {"a": 2.849, "c": 14.284}, "sites": [["Cr", "1a", 0, 0, 0], ["Co", "1d", 0.5, 0.5, 0.5], ["Co", "2h", 0.5, 0.5, 0.0983], ["Co", "2h", 0.5, 0.5, 0.3012], ["Ga", "2g", 0, 0, 0.1975], ["Ga", "2g", 0, 0, 0.4005]], "relaxed_in": "r²SCAN", "starting_structure": "a calculated one from the Alexandria database"}, "values": {"filled_shells": {"Cr 3d": {"electrons_per_atom": 5.1, "centre_eV": -2.01, "lower_mark_eV": -4.3, "upper_mark_eV": -0.4}, "Co 3d": {"electrons_per_atom": 8.0, "centre_eV": -1.87, "lower_mark_eV": -3.9, "upper_mark_eV": -0.7}, "Ga 4s": {"electrons_per_atom": 1.1, "centre_eV": -7.71, "lower_mark_eV": -10.8, "upper_mark_eV": -4.2}, "Ga 4p": {"electrons_per_atom": 2.4, "centre_eV": -4.51, "lower_mark_eV": -9.0, "upper_mark_eV": -1.5}}, "states_at_the_fermi_level_per_eV_per_atom": 0.38, "mean_states_per_eV_per_atom_in_ranges_from_the_fermi_level": {"−1.5 to 0 eV": 1.37, "−0.3 to 0 eV": 0.5, "0 to 0.3 eV": 0.32, "0 to 1.5 eV": 0.48}, "shares_at_the_fermi_level_percent": {"Co 3d": 51, "Cr 3d": 31, "Ga 4p": 12, "Ga 4s": 1, "the rest": 6}, "states_at_the_fermi_level_per_eV_per_atom_of_its_element": {"Cr 3d": 1.17, "Co 3d": 0.39, "Ga 4s": 0.009, "Ga 4p": 0.11}}, "ground_state": {"method": "r²SCAN", "program": "our DFT code", "energy_above_hull_meV_per_atom": 30, "magnetic_order": "ferromagnetic", "kind_of_order_is_decided_in_this_method": false}, "notes_on_the_results": {"notes": ["Within 1.5 eV of the Fermi level the density of states, per eV and atom and averaged over about 0.1 eV, is highest (2.11) at −1.05 eV. It stays above half of that from −2.38 to −0.58 eV, which reaches beyond those 1.5 eV. Within 1.5 eV of the Fermi level it is lowest (0.31) at +0.10 eV.", "The remaining notes are on the crystal's structure and ground state.", "The magnetic order is undecided, since the lowest states are too close to rank with confidence."]}, "run_times": {"this_property": ["Our DFT code, r²SCAN single point with density of states (10 atoms, 432 k-points, 2,645-point k-mesh for the density of states, spin-polarised): 41 s on 16 vCPUs (AMD EPYC)."]}}